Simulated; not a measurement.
{"formula": "Ti5VPt2", "space_group": "P-4m2", "property": "Bader charges", "method": {"name": "r²SCAN, with Bader's analysis of the density", "program": "our DFT code", "known_error": "In our tests on over 100 crystals, our DFT code's and VASP's mean charges of an element differed by 0.01 e in the median, and by about 0.3 e at most, in perchlorates, where our DFT code's match a calculation with all the electrons."}, "notes": ["Sites are numbered by element in the order of the structure's list, and are given only where an element's atoms differ by 0.05 e or more.", "A Bader charge is not an oxidation state: in a salt it's usually smaller, and in an alloy it also counts how the atoms share the space.", "Our own script averages the atoms' charges, and gives any maximum of the density on a bond between two like atoms of a non-metal or metalloid to those atoms.", "Electrons between the atoms, as in an electride, count as an atom's unless the density has a maximum there.", "The values leave out spin–orbit coupling.", "The remaining notes are on the crystal's structure and ground state.", "r²SCAN can give a metal moments that are too large, or that the real one lacks, and can choose the wrong order."], "caution": "The crystal's structure or ground state is in some doubt; see the notes after the results.", "values": {"mean_charges_e": {"Ti": 1.0, "V": 0.39, "Pt": -2.69}, "charges_of_unlike_sites_e": {"Ti1": 1.11, "Ti2": 0.97}, "mean_basin_volumes_Å3": {"Ti": 11.5, "V": 13.6, "Pt": 26.7}}, "structure": {"cell": {"a": 4.985, "c": 5.003}, "sites": [["Ti", "1a", 0, 0, 0], ["Ti", "4k", 0.2492, 0.5, 0.2537], ["V", "1d", 0, 0, 0.5], ["Pt", "2g", 0, 0.5, 0.753]], "relaxed_in": "r²SCAN", "starting_structure": "a calculated one from the Open Quantum Materials Database"}, "ground_state": {"method": "r²SCAN", "program": "our DFT code", "energy_above_hull_meV_per_atom": 2, "magnetic_order": "antiferromagnetic"}, "notes_on_the_results": {"notes": ["The remaining notes are on the crystal's structure and ground state.", "In its magnetic order, a distortion shifts atoms by up to 0.01 Å, which is averaged out in the structure that is given."]}, "run_times": {"this_property": ["Our DFT code, r²SCAN single point with Bader charges (16 atoms, 7×7×7 k-mesh, spin-polarised): 61 s on 16 vCPUs (AMD EPYC)."]}}